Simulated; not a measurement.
{"formula": "Cr2UTcO8", "space_group": "Cmmm", "property": "effective masses", "method": {"name": "r²SCAN+U without spin–orbit coupling or phonons, as the bare bands' conductivity masses, averaged over each edge's carriers at 300 K", "program": "The DFT code and BoltzTraP2 26.3.1", "known_error": "We have no test on magnets or on bands as narrow as its electrons', whose masses depend strongly on the functional and the U, and whose real carriers often hop as small polarons."}, "notes": ["A carrier's mass is the harmonic mean over directions.", "The distance to the next band is the least at one k-point, among the states within 0.1 eV of the edge.", "The moments are held in their order, which a real crystal may have lost at 300 K. Another order, even of nearly the same energy, can halve or double a heavy mass.", "Values are capped at 50 mₑ. A heavier mass is only rough, and the interpolation's noise can make it far too light.", "These masses can depend strongly on the U, and with the same U two codes differed by a quarter in one of our tests. Real carriers in such a crystal may hop as small polarons, which are left out.", "In reality an actinide's 5f bands are much changed by spin–orbit coupling and by correlation, which are left out, so the figures for any edge that is made of them are only a rough guide.", "The remaining notes are on the crystal's structure and ground state.", "r²SCAN+U can choose the wrong magnetic order, or give one to a crystal that really has none."], "caution": "Some of these results are doubtful; see the notes after them.", "values": {"electron_mass_mₑ": 5.4, "electron_masses_by_direction_mₑ": {"along c": 2.4, "along a": 7.3, "along b": "over 50"}, "electron_density_of_states_mass_mₑ": 6.3, "effective_density_of_conduction_states_at_300_K_per_cm3": 4e+20, "distance_to_the_next_conduction_band_of_its_spin_eV": 0.03, "hole_mass_mₑ": 0.6, "hole_masses_by_direction_mₑ": {"along c": 0.4, "along b": 0.41, "along a": "over 50"}, "hole_density_of_states_mass_mₑ": 1.7, "effective_density_of_valence_states_at_300_K_per_cm3": 5.5e+19, "distance_to_the_next_valence_band_of_its_spin_eV": 0.56}, "structure": {"cell": {"a": 6.515, "b": 6.729, "c": 6.127}, "sites": [["Cr", "4k", 0, 0, 0.2605], ["U", "2b", 0.5, 0, 0], ["Tc", "2c", 0.5, 0, 0.5], ["O", "4g", 0.1876, 0, 0], ["O", "4h", 0.2037, 0, 0.5], ["O", "8n", 0, 0.2916, 0.261]], "relaxed_in": "r²SCAN+U (U = 1 eV on Cr and 1 eV on uranium)", "starting_structure": "a calculated one from the Alexandria database"}, "ground_state": {"method": "r²SCAN+U", "program": "dft", "energy_above_hull_meV_per_atom": 68, "magnetic_order": "antiferromagnetic"}, "notes_on_the_results": {"notes": ["Electrons: 2.41 mₑ along c, 7.26 along a and 180 along b, with a harmonic mean of 5.37. Their density-of-states mass, with all bands and valleys, is 6.28 mₑ. At the edge's own wavevector, the next band of its spin lies 0.16 eV higher. Among the states within 0.1 eV of the edge, that vertical distance falls to about 0.03 eV.", "Holes: 0.40 mₑ along c, 0.41 along b and 560 along a, with a harmonic mean of 0.60. Their density-of-states mass, with all bands and valleys, is 1.68 mₑ. At the edge's own wavevector, the next band of its spin lies 0.65 eV lower. Among the states within 0.1 eV of the edge, that vertical distance falls to about 0.56 eV.", "The gap of these bands, 0.10 eV, is well under HSE06's, 1.28, but HSE06 can overstate the gaps of such compounds, so either may be the nearer.", "The real crystal may be a metal, without these band edges.", "The magnetic cell is twice as large as the crystal's primitive cell. That folds the bands, so the next band can be the same one, brought from another wavevector.", "The remaining notes are on the crystal's structure and ground state.", "The crystal has moments on Tc, which has no U, and in our tests on such compounds so narrow a gap in r²SCAN+U was typically a seventh of HSE06's."]}, "run_times": {"this_property": ["r²SCAN+U single point with band energies, 6 runs (24 atoms, 150 k-points, spin-polarised): from 60 s to 2.5 min (both of those: bands at 320 k-points) on 16 vCPUs, summing to 11 min.", "BoltzTraP2, band interpolation and Boltzmann transport (24 atoms, 12 bands, 689 irreducible k-points): 29 s on 4 vCPUs (AMD EPYC).", "Together these used 2.9 vCPU-hours."]}}